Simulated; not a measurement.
{"material": "AlN with Mg on 12.5% of the cation sites and Zr on 12.5% of the cation sites, with the dopants in quasi-random arrangement 3, stress-free", "series": ["AlN with 6 Mg on cation sites and 6 Zr on cation sites, in a cell of 48 formula units, stress-free: the dopants' arrangement changes", "AlN with n Mg on cation sites and n Zr on cation sites, in a cell of 48 formula units, with the dopants in quasi-random arrangement 3, stress-free: the number n changes"], "method": "Plane-wave PAW DFT in our DFT code, with static nuclei, in a neutral periodic cell of 48 formula units, Al36Mg6Zr6N48. Structures were searched with the learned potential PET-MAD, which also proposed the steps, and relaxed on r²SCAN+rVV10's forces at the k-point (¼, ¼, ¼). Values in r²SCAN, PBEsol and LDA are each relaxed again in that functional, on its own lattice, and HSE06's are single points on the r²SCAN+rVV10 structures. Energies, gaps and charges are taken on four k-points that include Γ, after a search for lower electronic states, which also tries spin in the main method, and in the others if the gap is narrow. A gap is between the last filled and the first empty level there, a defect's included. The smooth cutoff is centred at 570 eV, or 510 eV in HSE06. The cell's size and c/a are free, and it keeps its hexagonal shape. The cations are in one fixed quasi-random arrangement. Coordinations are Hoppe's effective ones, with their weighted bond lengths. The dopants' and vacancies' sites aren't searched again in the reversed state, so it can differ in energy. Uniform reversal is a climbing elastic band on which the columns of atoms along c are held in step. The atoms are otherwise free. A barrier is its top over the starting state. That top wasn't tested for a second unstable direction, so a lower way may lie beside it. The polarisation is half the charge that a reversal moves along c, by Berry phases. Those phases, and the images' and the reversed state's energies, are at (¼, ¼, ¼). The steepest slope is the field along c at which the band's own path would run downhill throughout. Nothing is relaxed in a field, so it only estimates the intrinsic coercive field. Real films switch by nuclei and moving walls, at lower fields. The free path holds no atoms, and its barrier depends on the cell's size. It was searched with PET-MAD, on which its way between the saddles rests. The other methods have only the saddle that is highest in the main one.", "known_errors": ["The checks against measurements give mean differences, for r²SCAN+rVV10 unless another method is named. Our marks were set beforehand. A value's is in brackets, and changes between compositions or stresses have to be within 50% of their size, with 80% going the right way.", "The polarisation, against the remanent one of AlScN, AlBN, AlYN, AlGdN, GaScN and ZnMgO films: 7% off on 15 values (mark 10%); the changes are 37% off; 6 of 6 go the right way. This met our marks.", "The steepest slope of a uniform reversal's energy against its polarisation, in stress-free cells, against alloy films' coercive fields: 4.0 times as large on 9 values (mark 50%). This missed our marks. In clamped AlScN it's 6 times. Films switch by nuclei and moving walls.", "That slope's relative changes, against those of coercive fields: the changes are 39% off; 12 of 14 go the right way. This met our marks.", "Barriers have no measured values. Other dopants weren't checked, nor the effects of vacancies.", "VASP's r²SCAN+rVV10 differs by 1% on 6 barriers (of 228 meV per formula unit on average).", "In undoped crystals, on 24 barriers (of 409 meV per formula unit on average), the differences from the RPA are 3% for r²SCAN+rVV10, 4% for r²SCAN, 8% for PBEsol, 4% for LDA and 2% for HSE06.", "The free path is searched twice, the second time harder, and the lower sound one is kept. ", "Our DFT code warns that the Berry phases' mesh is coarse, but 2×2×4 k-points changed 7 polarisations by 0.2% at most.", "Another quasi-random arrangement of the dopants changed 12 uniform barriers by 4% on average, and 19 meV per formula unit at most."], "starting_state": {"r²SCAN+rVV10": {"a_A": 3.207, "c_A": 5.024, "c_over_a": 1.566, "mean_u": 0.3878, "least_and_most_buckling_of_a_column_A": [0.39, 0.64], "volume_per_cation_site_A3": 22.38, "by_element": {"Al": {"coordination": 4.0, "bond_A": 1.903, "bader_charge_e": 2.5}, "Mg": {"coordination": 4.0, "bond_A": 2.048, "bader_charge_e": 1.69}, "Zr": {"coordination": 4.0, "bond_A": 2.052, "bader_charge_e": 2.28}, "N": {"coordination": 3.9, "bond_A": 1.93, "bader_charge_e": -2.37}}}, "gap_eV": {"r²SCAN+rVV10": 2.91, "HSE06": 3.71}}, "uniform_reversal": {"by the layered hexagonal structure": {"motion": "Each buckled layer flattens, and buckles the other way.", "barrier_meV_per_formula_unit": {"r²SCAN+rVV10": 125.9, "r²SCAN": 134.6, "PBEsol": 96.5, "LDA": 93.3, "HSE06": 121.8}, "polarisation_uC_per_cm2": {"r²SCAN+rVV10": 119.5, "r²SCAN": 119.6, "PBEsol": 118.2, "LDA": 119.4}, "steepest_slope_as_a_field_there_and_back_MV_per_cm": {"r²SCAN+rVV10": [17.6, 16.6], "r²SCAN": [18.6, 17.6], "PBEsol": [14.3, 13.4], "LDA": [14.3, 13.3]}, "reversed_state's_energy_meV_per_formula_unit": {"r²SCAN+rVV10": 3.7, "r²SCAN": 3.8, "PBEsol": 3.6, "LDA": 3.6}, "r²SCAN+rVV10": {"anions'_mean_travel_against_the_cations_A": 1.123, "effective_charge_of_an_anion_over_that_travel_e": -2.97, "images": {"charge_switched_uC_per_cm2": [0.0, 8.2, 19.7, 36.3, 59.4, 89.2, 119.1, 148.1, 177.9, 201.4, 218.5, 230.5, 239.1], "energy_meV_per_formula_unit": [0.0, 9.7, 36.4, 75.3, 111.4, 125.8, 121.7, 123.8, 110.9, 77.0, 39.6, 13.2, 3.7], "largest_force_left_eV_per_A": 0.06}}, "top": {"r²SCAN+rVV10": {"a_A": 3.362, "c_A": 4.352, "c_over_a": 1.294, "mean_u": 0.4728, "least_and_most_buckling_of_a_column_A": [0.09, 0.14], "volume_per_cation_site_A3": 21.31, "by_element": {"Al": {"coordination": 4.3, "bond_A": 1.943, "bader_charge_e": 2.51}, "Mg": {"coordination": 4.6, "bond_A": 2.082, "bader_charge_e": 1.71}, "Zr": {"coordination": 4.6, "bond_A": 2.086, "bader_charge_e": 2.31}, "N": {"coordination": 4.2, "bond_A": 1.971, "bader_charge_e": -2.39}}}, "gap_eV": {"r²SCAN+rVV10": 2.04, "HSE06": 2.8}}}}, "lowest_free_path_found": {"search": "PET-MAD relaxed 10 paths, towards 1 reversed state. The one that was kept, by its r²SCAN+rVV10 top, began as the route by the layered hexagonal structure, taken by single columns. It has 21 high summits in PET-MAD, of which r²SCAN+rVV10 refined 1.", "barrier_meV_per_formula_unit": {"r²SCAN+rVV10": 66.0, "r²SCAN": 62.9, "PBEsol": 64.5, "LDA": 67.0, "HSE06": 62.7}, "r²SCAN+rVV10": {"barrier_eV_per_cell": 3.17, "barrier_over_the_lowest_uniform_one": 0.52, "columns_at_the_top": {"under a fifth of the way": 14, "on their way": 1, "over four fifths of the way": 9}}, "top": {"r²SCAN+rVV10": {"a_A": 3.215, "c_A": 5.081, "c_over_a": 1.581, "mean_u": 0.4811, "least_and_most_buckling_of_a_column_A": [-0.66, 0.67], "volume_per_cation_site_A3": 22.74, "by_element": {"Al": {"coordination": 3.9, "bond_A": 1.896, "bader_charge_e": 2.5}, "Mg": {"coordination": 3.9, "bond_A": 2.048, "bader_charge_e": 1.69}, "Zr": {"coordination": 4.0, "bond_A": 2.057, "bader_charge_e": 2.3}, "N": {"coordination": 3.8, "bond_A": 1.925, "bader_charge_e": -2.37}}}, "gap_eV": {"r²SCAN+rVV10": 2.94, "HSE06": 3.72}}}, "changes": {"from": "AlN with Mg on 12.5% of the cation sites and Zr on 12.5% of the cation sites, stress-free", "the barrier to uniform reversal by the layered hexagonal structure, in meV per formula unit": {"r²SCAN+rVV10": 4.7, "r²SCAN": 4.6, "PBEsol": 4.9, "LDA": 5.4, "HSE06": 4.2, "methods_agree_on_the_sign": "yes"}, "the barrier on the lowest free path found, in meV per formula unit": {"r²SCAN+rVV10": 0.2, "r²SCAN": 0.2, "PBEsol": 1.4, "LDA": 0.9, "HSE06": 0.2, "methods_agree_on_the_sign": "too close to tell"}, "the polarisation that reverses by the layered hexagonal structure, in μC/cm²": {"r²SCAN+rVV10": 1.9, "r²SCAN": 1.7, "PBEsol": 2.1, "LDA": 2.3, "methods_agree_on_the_sign": "yes"}}, "r²SCAN+rVV10_structure_at_the_top_by_the_layered_hexagonal_structure": {"cell_A": [[10.087, 0.0, 0.0], [0.0, 11.648, 0.0], [0.0, 0.0, 8.704]], "fractional_positions": {"Al": "0.9997 0.0014 0.9843; 0.1634 0.2463 0.9756; 0.0033 0.1622 0.2306; 0.1696 0.4036 0.2298; 0.9971 0.9994 0.4737; 0.1643 0.2498 0.4829; 0.0035 0.1618 0.7275; 0.1664 0.4091 0.7294; 0.0056 0.4949 0.9611; 0.0056 0.4973 0.4974; 0.1619 0.7479 0.4942; 0.9977 0.6666 0.7351; 0.1636 0.9220 0.7393; 0.3316 0.0080 0.9831; 0.5006 0.2500 0.9835; 0.3348 0.1739 0.2195; 0.4929 0.4134 0.2411; 0.5020 0.2498 0.4746; 0.3343 0.1706 0.7379; 0.4933 0.4092 0.7165; 0.3265 0.4897 0.9671; 0.5087 0.9253 0.2354; 0.3267 0.4938 0.4920; 0.3301 0.6630 0.7286; 0.5036 0.9270 0.7216; 0.8369 0.2434 0.9671; 0.6738 0.0069 0.4787; 0.8357 0.2423 0.4916; 0.6640 0.1681 0.7295; 0.8373 0.4102 0.7266; 0.8370 0.7566 0.9667; 0.6663 0.6719 0.2552; 0.8291 0.9215 0.2333; 0.6633 0.4976 0.4894; 0.6713 0.6708 0.7037; 0.8362 0.9212 0.7253", "Mg": "0.1649 0.7547 0.9641; 0.1646 0.9223 0.2149; 0.4986 0.7524 0.4868; 0.6733 0.0067 0.9790; 0.6664 0.1655 0.2265; 0.8378 0.7557 0.4879", "Zr": "0.9962 0.6653 0.2232; 0.3281 0.0046 0.4710; 0.5029 0.7588 0.9673; 0.3333 0.6595 0.2332; 0.8357 0.4100 0.2329; 0.6610 0.4998 0.9643", "N": "0.9894 0.0047 0.2189; 0.1651 0.2447 0.2124; 0.0030 0.1675 0.4686; 0.1638 0.4124 0.4703; 0.0021 0.0017 0.7094; 0.1675 0.2471 0.7175; 0.0010 0.1651 0.9609; 0.1648 0.4102 0.9599; 0.0148 0.4876 0.2085; 0.1674 0.7504 0.2155; 0.0084 0.6559 0.4713; 0.1564 0.9084 0.4695; 0.0017 0.4957 0.7210; 0.1656 0.7501 0.7184; 0.9904 0.6566 0.9614; 0.1683 0.9318 0.9608; 0.3467 0.0099 0.2127; 0.4936 0.2576 0.2183; 0.3310 0.1822 0.4607; 0.4970 0.4178 0.4736; 0.3321 0.0072 0.7182; 0.4959 0.2487 0.7099; 0.3333 0.1723 0.9681; 0.4861 0.4103 0.9555; 0.3291 0.4825 0.2132; 0.5081 0.7576 0.2171; 0.3214 0.6568 0.4749; 0.5083 0.9260 0.4718; 0.3290 0.4948 0.7164; 0.4980 0.7515 0.7159; 0.3362 0.6514 0.9597; 0.4905 0.9299 0.9558; 0.6684 0.9946 0.2232; 0.8465 0.2436 0.2112; 0.6686 0.1735 0.4761; 0.8357 0.4143 0.4765; 0.6693 0.0039 0.7089; 0.8392 0.2481 0.7173; 0.6665 0.1837 0.9545; 0.8422 0.4108 0.9584; 0.6515 0.5053 0.2190; 0.8204 0.7551 0.2064; 0.6686 0.6559 0.4754; 0.8342 0.9271 0.4694; 0.6663 0.4941 0.7123; 0.8361 0.7512 0.7223; 0.6786 0.6720 0.9522; 0.8466 0.9150 0.9590"}}, "run_times": ["one route's r²SCAN+rVV10 relaxations and elastic bands in our DFT code, with starts and steps from PET-MAD (96 atoms): 570 s on 8 vCPUs (AMD EPYC 9755).", "a search for paths with PET-MAD, and its r²SCAN+rVV10 saddles in our DFT code, 2 runs (96 atoms): 2,445 to 7,159 s each on 16 vCPUs (Intel Xeon 6975P-C, Intel Xeon Platinum 8488C).", "r²SCAN+rVV10 single points in our DFT code, with a search for lower electronic states and Bader charges (96 atoms): 564 s on 8 vCPUs (AMD EPYC 9755).", "the phases, bands and saddle relaxed again in r²SCAN, in our DFT code, with steps from PET-MAD (96 atoms): 445 s on 8 vCPUs (AMD EPYC 9755).", "r²SCAN single points in our DFT code, with a search for lower electronic states (96 atoms): 264 s on 8 vCPUs (AMD EPYC 9755).", "the phases, bands and saddle relaxed again in PBEsol, in our DFT code, with steps from PET-MAD (96 atoms): 331 s on 8 vCPUs (AMD EPYC 9755).", "PBEsol single points in our DFT code, with a search for lower electronic states (96 atoms): 92 s on 8 vCPUs (AMD EPYC 9755).", "the phases, bands and saddle relaxed again in LDA, in our DFT code, with steps from PET-MAD (96 atoms): 352 s on 8 vCPUs (AMD EPYC 9755).", "LDA single points in our DFT code, with a search for lower electronic states (96 atoms): 56 s on 8 vCPUs (AMD EPYC 9755).", "HSE06 single points in our DFT code, with a search for lower electronic states (96 atoms): 34 s on one H100.", "r²SCAN+rVV10 single points in our DFT code, with a search for lower electronic states and Berry phases (96 atoms): 485 s on 8 vCPUs (AMD EPYC 9755).", "r²SCAN single points in our DFT code, with a search for lower electronic states and Berry phases (96 atoms): 342 s on 8 vCPUs (AMD EPYC 9755).", "PBEsol single points in our DFT code, with a search for lower electronic states and Berry phases (96 atoms): 94 s on 8 vCPUs (AMD EPYC 9755).", "LDA single points in our DFT code, with a search for lower electronic states and Berry phases (96 atoms): 86 s on 8 vCPUs (AMD EPYC 9755)."]}